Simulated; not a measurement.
{"what": "The least recoil energy that knocks AlF off a surface, as in sputtering and in the ion step of plasma atomic layer etching", "surface": "a rearranged form of amorphous Al₂O₃ with OH, then modified (OH replaced by F: 6 in the cell, or 5.4 per nm²)", "kick": "It's given to the group AlF, led by its Al, with ligands that it shared with its neighbours, along the outward normal. All its atoms get the same velocity, whereas a real collision usually hits one. Of a recoil of the Al alone, only 59% would be the motion of the group as a whole, so its threshold could be quite different.", "series": "Other records change the material, its ending, the modifier, its coverage, the kicked atoms or the angle.", "method": "Born–Oppenheimer molecular dynamics in plane-wave PAW DFT, with r²SCAN in VASP, a cutoff of 400 eV and no dipole correction. It has Γ alone, Gaussian smearing of 0.08 eV, whose free energy it follows, and the PAW files Al, F, H and O.", "search": "The kicked atoms are given one common velocity, and the rest start still, at 0 K. Velocity Verlet moves them on VASP's forces, with no thermostat and a time step that keeps each move under about 0.1 Å. As bonds stretch, the electrons are solved again from spin-polarised starts, and a lower state is taken. A trial near the threshold then goes back to about where that state became the lower. The energy that it still gains is added to the outward motion of the kicked atoms and their ligands. A trial ends once the leading atom has turned back, or has come clear, with whatever it carries, by 2.5 Å more than the covalent radii's sum and at least 4 Å, or by 0.8 Å less once it's over the whole slab and pulled by under 0.2 eV/Å. One that does neither in 1.6 ps or 700 steps, or that nears the slab's next image, counts as not leaving. One that is clear counts as leaving if it has energy to spare. That is its kinetic energy along the normal, less the binding that remains and the numerical drift of the total energy, of which a hot molecule, or one with atoms that weren't kicked, is charged only its rise's share. The binding comes from the slab and the fragment calculated apart, each neutral and as it stands. Kicks are tried until one that takes it off and one that doesn't lie within 6%. That assumes that a stronger kick never does less, which can fail where the atom runs into others or can take them with it. Where that seemed likely, a weaker kick was tried too.", "limits": "This is one site and one direction, and counts only the first flight. What leaves is taken to be neutral, and the electrons stay in their lowest state that was found. Their total spin is free to change, which a real flight may be too quick for, and would then cost more. There are no vibrations, which would spread the threshold, and no spin–orbit coupling, which would lower it for a heavy open-shell atom. It isn't the ion energy at which sputtering begins, since an ion passes on only part of its energy, and that has to be turned outwards.", "check_against_measurements": "Three thresholds in r²SCAN were checked against electron-beam damage. A threshold's largest part is the energy to free an atom, which was checked by 24 elements' cohesive energies, without zero-point or spin–orbit terms. In r²SCAN those are a mean of 0.36 eV (6%) off, and the differences between elements 0.51 eV (25%), of which 94% have the right sign. The three thresholds meet the marks that were set beforehand, and those differences miss theirs, of 20%. Neither check has a surface of this sort, so it's unchecked.", "slab": "Al₃₆F₆H₈O₅₅, over 111 Å². The slab was cut from a glass that the learned potential PET-MAD-S 1.6 quenched from the melt, and that r²SCAN+rVV10 relaxed to zero stress. Its lower part is held, and carries three split water molecules. That potential placed the water, and annealed the slab, and r²SCAN+rVV10 then chose among several forms. This is one patch of 1.1 nm² of one glass, whose sites differ from each other and from other patches'. All that, and any count in its name, describes the surface as it was first made. A further search with nothing added, on learned potentials and then in DFT, found a rearranged form, which is the start here. Its energy against the first, in eV a cell, is -0.96 in r²SCAN+rVV10, -0.97 in RPBE and -1.06 in rev-vdW-DF2. Back bonds broken: 7 Al–O. New ones: 8 Al–O. It has 2 fewer OH and 1 more H₂O. Some H has gone into the slab, down to 3.7 Å under its top cation. A real surface needn't have this form. The modified layer is the lowest, in r²SCAN+rVV10 in our DFT code, of those that learned potentials proposed after 7,468 trial structures. A plasma leaves a layer that is less ordered, and often thicker. Its lattice is r²SCAN+rVV10's, from our DFT code. Its free atoms were relaxed in r²SCAN in VASP, to a largest force of 0.02 eV/Å.", "threshold_in_r²SCAN": {"eV": 20.9, "between_eV": [20.45, 21.57], "found": "where the spare energy vanishes, by interpolation", "the_Al_leaves_just_above_it_as": "AlFO"}, "the_kicked_atoms": {"about": "In r²SCAN, before the kick. Bonds are judged by distance, up to 1.25 times the covalent radii's sum, but none is counted between a compound's cations, and only one for an H on a non-metal. Bader's charges scatter by about 0.1 e between like atoms.", "kicked_mass_Da": 46.0, "depth_of_the_Al_under_the_highest_atom_Å": 2.24, "bonds_to_the_rest_Å": {"Al–O": [1.72, 1.77, 1.84], "F–Al": [1.99]}, "bonds_within_the_group_Å": {"Al–F": [1.75]}, "Bader_charges_e": {"the_kicked_Al": 2.48, "the_whole_group": 1.59, "mean_of_the_atoms_that_hold_it": {"Al": 2.49, "O": -1.65}}, "the_slab's_gap_on_these_k_points_eV": 4.4}, "frozen_removal_energy": {"about": "The energy to take the kicked atoms far away with every atom frozen, theirs and the slab's, as single points on the r²SCAN structure. The slab and the free atoms are each neutral, and each the lowest that a few starting spins led to. The other methods start from r²SCAN's electronic states, and only rVV10 has long-range dispersion. Nothing relaxes, so it's more than a desorption energy.", "eV": {"r²SCAN": 11.47, "r²SCAN+rVV10": 11.72, "PBEsol": 11.16, "RPBE": 9.51, "HSE06": 11.25}, "the_methods": "agree that it costs energy", "spread_eV": 2.2, "spread_%_of_r²SCAN's": 19.2, "moments_in_r²SCAN_μB": {"free AlF": 0, "the slab that is left": 2.0}}, "trials_in_r²SCAN": [{"kick_eV": 16.36, "outcome": "the Al turned back", "after_fs": 92, "steps_calculated": 68, "highest_rise_of_the_group's_centre_Å": 3.39, "drift_of_the_total_energy_%_of_the_kick": 0.9}, {"kick_eV": 20.45, "outcome": "AlFO comes clear, but would fall back", "after_fs": 125, "steps_calculated": 96, "highest_rise_of_the_group's_centre_Å": 3.96, "kinetic_energy_along_the_normal_eV": 0.03, "binding_that_remains_eV": 0.14, "spare_eV": -0.2, "drift_of_the_total_energy_%_of_the_kick": 1.0}, {"kick_eV": 21.57, "outcome": "AlFO leaves", "after_fs": 117, "steps_calculated": 92, "highest_rise_of_the_group's_centre_Å": 4.35, "kinetic_energy_along_the_normal_eV": 0.45, "binding_that_remains_eV": 0.04, "spare_eV": 0.28, "drift_of_the_total_energy_%_of_the_kick": 1.1}], "the_slowest_flight_that_left": {"about": "In r²SCAN, after the kick of 21.57 eV. The rise, the kinetic energy and the pull are along the normal, for the centre of mass of the kicked atoms with any ligands that hung on them, less any that have broken away. Their moment is that within the PAW spheres, which hold only part of it.", "columns": ["fs", "rise_Å", "kinetic_energy_eV", "the_cell's_potential_energy_eV", "pull_back_eV_per_Å", "moment_μB"], "rows": [[5.72, 0.54, 19.98, 1.58, 3.94, 0.0], [11.66, 1.07, 17.93, 3.4, 4.06, 0.0], [16.81, 1.5, 15.93, 4.81, 5.12, 0.0], [24.27, 2.08, 12.6, 6.81, 6.22, 0.0], [30.82, 2.52, 9.69, 8.48, 6.78, 0.0], [39.83, 3.04, 6.08, 10.56, 7.22, 0.0], [52.05, 3.54, 2.32, 12.35, 7.6, 0.0], [75.19, 4.03, 0.79, 13.92, 2.95, 0.0]], "hardest_pull_eV_per_Å": 7.68, "at_a_rise_of_Å": 3.5, "as_AlFO_comes_clear": {"angle_from_the_normal_deg": 52, "kinetic_energy_of_its_sideways_motion_eV": 0.76, "kinetic_energy_of_its_rotation_and_vibration_eV": 2.67, "kinetic_energy_of_the_slab_eV": 3.68, "largest_move_of_an_atom_of_the_slab_Å": 0.71}}, "tests_of_the_method": {"The frozen removal energy in r²SCAN on a shifted 2×2 mesh": {"eV": 11.48, "difference_eV": 0.01, "difference_%": 0.1}}, "structure": {"about": "In Å, with atoms counted from 0.", "cell": [[10.363, 0.0, 0.0], [-0.074, 10.699, 0.0], [0.0, 0.0, 24.5]], "symbols": ["Al", "Al", "O", "O", "O", "Al", "O", "Al", "O", "O", "O", "Al", "O", "O", "O", "Al", "O", "Al", "Al", "Al", "Al", "O", "O", "O", "O", "Al", "O", "O", "O", "Al", "O", "Al", "O", "Al", "Al", "O", "O", "O", "O", "Al", "O", "O", "Al", "O", "H", "H", "O", "H", "H", "O", "H", "H", "Al", "Al", "O", "O", "O", "O", "O", "Al", "O", "Al", "Al", "O", "O", "Al", "O", "Al", "Al", "Al", "O", "Al", "O", "O", "Al", "O", "Al", "Al", "O", "Al", "O", "Al", "Al", "Al", "Al", "Al", "O", "O", "O", "O", "O", "O", "O", "O", "O", "O", "F", "O", "H", "F", "H", "F", "F", "F", "F"], "positions": [[1.776, 5.05, 4.104], [1.059, 2.227, 4.485], [7.309, 9.059, 3.923], [9.895, 2.857, 3.856], [2.843, 6.349, 4.106], [8.641, 10.293, 4.097], [2.407, 3.369, 4.13], [9.449, 4.684, 4.081], [7.394, 1.112, 4.008], [9.609, 8.793, 4.656], [0.419, 4.942, 5.326], [3.141, 7.388, 5.432], [5.21, 2.731, 4.013], [3.776, 9.044, 5.201], [1.708, 0.529, 4.281], [8.071, 7.672, 4.858], [9.387, 0.712, 5.424], [8.473, 2.212, 4.85], [3.864, 3.176, 5.336], [5.698, 9.097, 4.78], [2.936, 10.63, 5.5], [1.593, 7.613, 6.329], [4.031, 1.361, 5.509], [7.882, 4.029, 4.639], [8.667, 6.339, 3.703], [10.305, 8.272, 6.16], [9.011, 7.104, 6.36], [6.329, 7.542, 5.528], [4.096, 6.629, 6.674], [0.954, 4.024, 6.782], [0.801, 2.328, 6.245], [0.226, 0.58, 6.739], [2.728, 4.054, 6.619], [5.694, 1.061, 4.626], [6.879, 4.149, 6.114], [1.936, 10.629, 6.955], [9.971, 9.604, 7.252], [5.972, 10.427, 5.972], [5.134, 4.168, 6.174], [5.875, 6.843, 7.183], [7.274, 5.504, 7.122], [7.605, 2.534, 6.503], [4.009, 4.947, 7.604], [0.467, 5.129, 2.828], [0.559, 4.656, 2.0], [9.216, 6.821, 3.071], [5.081, 10.394, 3.52], [5.632, 10.403, 2.731], [5.85, 3.325, 3.611], [9.748, 10.666, 2.761], [9.607, 0.713, 2.198], [1.074, 0.032, 3.696], [8.949, 5.979, 7.766], [1.73, 7.162, 8.039], [9.977, 4.46, 7.842], [5.198, 5.946, 8.61], [2.464, 5.662, 8.564], [9.743, 1.339, 8.162], [0.043, 7.03, 8.525], [5.99, 10.056, 7.67], [4.272, 3.536, 8.891], [10.145, 4.272, 9.642], [2.708, 10.258, 8.503], [8.62, 5.572, 9.603], [2.406, 8.554, 8.896], [9.13, 9.957, 8.778], [6.253, 8.377, 8.212], [7.988, 1.792, 8.061], [5.569, 3.106, 10.168], [0.435, 1.589, 9.638], [4.5, 10.486, 8.582], [5.016, 6.152, 10.298], [2.08, 11.652, 9.395], [7.173, 2.563, 9.452], [3.033, 2.518, 9.681], [8.637, 8.506, 9.71], [6.909, 8.489, 9.9], [2.567, 8.241, 10.687], [7.581, 0.055, 8.298], [8.035, 2.488, 11.118], [-0.726, 2.742, 10.422], [2.26, 5.23, 10.27], [4.73, -0.003, 10.441], [10.4, 9.755, 11.627], [9.907, 7.048, 10.321], [7.519, 5.652, 11.046], [10.963, 5.509, 10.636], [3.352, 6.596, 10.841], [3.639, -1.143, 11.064], [1.39, 3.254, 9.367], [4.44, 1.714, 10.535], [5.907, 4.736, 10.861], [6.378, 7.134, 10.825], [10.119, 10.631, 10.114], [0.823, 8.219, 11.091], [8.804, 6.71, 11.801], [8.233, 0.881, 11.668], [6.38, -0.686, 10.696], [7.08, -0.149, 11.164], [3.008, 3.893, 11.12], [8.677, 7.494, 12.363], [6.399, 2.482, 11.784], [8.174, 4.154, 11.85], [11.406, 10.767, 12.484], [9.064, 9.221, 12.512]], "held_atoms": [0, 1, 2, 3, 4, 5, 6, 7, 8, 9, 10, 11, 12, 13, 14, 15, 16, 17, 18, 19, 20, 21, 22, 23, 24, 25, 26, 27, 28, 29, 30, 31, 32, 33, 34, 35, 36, 37, 38, 39, 40, 41, 42, 43, 44, 45, 46, 47, 48, 49, 50, 51], "kicked_atoms": [81, 99], "direction_of_the_kick": [0, 0, 1], "moves_of_over_0.2_Å_by_the_end_of_the_trial_at_21.57_eV": {"Al 52": [0.14, 0.07, 0.12], "Al 53": [0.02, -0.19, 0.25], "O 54": [0.21, -0.03, 0.21], "O 56": [-0.15, -0.29, 0.19], "O 58": [-0.02, 0.22, 0.1], "O 60": [0.18, -0.29, -0.15], "Al 61": [0.49, -0.18, 0.03], "Al 62": [-0.1, -0.17, -0.04], "O 63": [0.24, 0.11, 0.2], "O 64": [0.02, -0.15, 0.2], "Al 69": [0.08, -0.1, 0.24], "O 73": [0.19, 0.15, 0.02], "Al 74": [0.15, -0.3, -0.18], "O 75": [-0.22, 0.11, 0.0], "Al 76": [-0.24, -0.09, -0.04], "O 80": [0.18, 0.09, 0.24], "Al 81": [-0.86, 0.62, 4.63], "Al 84": [-0.33, 0.3, 0.08], "Al 85": [-0.08, -0.07, 0.24], "O 86": [0.77, -1.33, 3.35], "O 87": [0.18, 0.22, 0.3], "O 88": [-0.21, 0.17, 0.26], "O 89": [0.26, -0.24, 0.61], "O 94": [-0.14, -0.12, 0.19], "F 99": [-1.93, 3.59, 3.95], "F 102": [-0.1, -0.01, 0.2]}}, "run_times": ["r²SCAN relaxation in VASP (105 atoms): 270 s on 32 vCPUs (Intel Xeon).", "single point in VASP (r²SCAN), 6 runs (102 to 105 atoms): 76 to 544 s each on 32 vCPUs (AMD EPYC, Intel Xeon).", "single points of a free atom or molecule in VASP, in several spin states (r²SCAN), 3 runs (2 to 3 atoms): 36 to 58 s each on 16 vCPUs (AMD EPYC).", "a leg of a r²SCAN trajectory in VASP, 5 runs (105 atoms): 556 to 4,534 s each on 32 vCPUs (AMD EPYC, Intel Xeon).", "single points in VASP (r²SCAN, r²SCAN+rVV10, PBEsol, RPBE), 2 runs (103 to 105 atoms): 120 to 283 s each on 32 vCPUs (AMD EPYC, Intel Xeon).", "single points of a free atom or molecule in VASP, in several spin states (r²SCAN, r²SCAN+rVV10, PBEsol, RPBE) (2 atoms): 62 s on 16 vCPUs (AMD EPYC).", "r²SCAN single point in VASP, with Bader's charges by critic2 (105 atoms): 99 s on 32 vCPUs (Intel Xeon).", "single points in VASP (r²SCAN, HSE06), 2 runs (103 to 105 atoms): 460 to 754 s each on 32 vCPUs (AMD EPYC, Intel Xeon).", "single points of a free atom or molecule in VASP, in several spin states (r²SCAN, HSE06) (2 atoms): 53 s on 16 vCPUs (AMD EPYC)."]}